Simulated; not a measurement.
{"formula": "KEuBr3", "space_group": "Cmcm", "property": "magnetic ground state among collinear orders", "method": {"name": "r²SCAN+rVV10", "program": "dft", "known_error": "On compounds whose moments are Eu's in our tests, it told rightly whether a magnet has a net moment or is an antiferromagnet in 40 of 65, gave a net moment to 25 of the 51 antiferromagnets, and gave moments to all 6 that have no magnetic order. Its competing phases and elements may have used any of our builds. Put on one zero, their energies agreed within 0.13 meV per atom in nine of ten, but about one magnetic run in fifty ended in another state."}, "notes": ["The moments are spins alone, and a site's is that within a sphere whose radius is about 0.4 of its atom's shortest bond.", "r²SCAN can make the volume of a compound of divalent Eu 5% too small.", "r²SCAN puts europium's filled 4f states too high, so the real gap may be much wider than r²SCAN's."], "caution": "Some of these results are doubtful; see the notes after them.", "structure": {"cell": {"a": 4.357, "b": 14.102, "c": 10.982}, "sites": [["K", "4c", 0, 0.2504, 0.25], ["Eu", "4a", 0, 0, 0], ["Br", "4c", 0, 0.9198, 0.25], ["Br", "8f", 0, 0.36, 0.562]], "relaxed_in": "r²SCAN+rVV10", "starting_structure": "a calculated one, made by putting other elements into a structure from the Materials Project or the Crystallography Open Database and relaxing it with the learned potential PET-OMat"}, "values": {"magnetic_order": "ferromagnetic", "kind_of_order_is_decided_in_this_method": false, "net_moment_μB_per_formula_unit": 7.0, "magnetisation_T": 0.48, "site_moments_μB": {"Eu": 6.89}, "list_of_orders": [{"order": "parallel spins", "energy_meV_per_magnetic_atom": 0}, {"order": "spins opposed in none of the Eu–Eu pairs at 4.36 Å, none at 5.49 Å and all at 7.38 Å", "energy_meV_per_magnetic_atom": 0.1}, {"order": "spins opposed in none of the Eu–Eu pairs at 4.36 Å, half at 5.49 Å and none at 7.38 Å", "energy_meV_per_magnetic_atom": 0.5}, {"order": "spins opposed in none of the Eu–Eu pairs at 4.36 Å, half at 5.49 Å and all at 7.38 Å", "energy_meV_per_magnetic_atom": 0.6}, {"order": "spins opposed in all of the Eu–Eu pairs at 4.36 Å, none at 5.49 Å and half at 7.38 Å", "energy_meV_per_magnetic_atom": 3.8}]}, "ground_state": {"method": "r²SCAN+rVV10", "program": "dft", "energy_above_hull_meV_per_atom": 25}, "notes_on_the_results": {"notes": ["By their coarse meshes of k-points, the list's energies can be several meV off.", "Learned potentials relaxed some other structures of this formula and put them higher, and DFT didn't calculate them, so one may still be lower.", "The magnetic order is undecided, since the lowest states are too close to rank with confidence. One of them has opposed spins and no net moment, and the values are for another.", "This is the lowest state found from ten collinear starts. The list's distances and energies, per Eu, are from rougher runs with fewer k-points, on the structure relaxed from parallel spins. With the full k-points, and relaxed only where that promised a gain, the best other state lies 0.1 meV per Eu higher. The gap depends on the order: in r²SCAN+rVV10 and on the same k-points, another state, with opposed spins and no net moment, has a gap that is 0.11 eV wider. In the rougher runs, an opposed order at +2.0 meV per Eu has a gap in r²SCAN+rVV10 that is 0.20 eV wider than parallel spins'. The list leaves out further states, from +1.0 up."]}}